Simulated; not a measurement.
{"formula": "Ba3Pd4Ge2", "space_group": "C2/m", "property": "Bader charges", "method": {"name": "r²SCAN, with Bader's analysis of the density", "program": "our DFT code", "known_error": "In our tests on over 100 crystals, our DFT code's and VASP's mean charges of an element differed by 0.01 e in the median, and by about 0.3 e at most, in perchlorates, where our DFT code's match a calculation with all the electrons."}, "notes": ["Sites are numbered by element in the order of the structure's list, and are given only where an element's atoms differ by 0.05 e or more.", "A Bader charge is not an oxidation state: in a salt it's usually smaller, and in an alloy it also counts how the atoms share the space.", "Our own script averages the atoms' charges, and gives any maximum of the density on a bond between two like atoms of a non-metal or metalloid to those atoms.", "Electrons between the atoms, as in an electride, count as an atom's unless the density has a maximum there."], "values": {"mean_charges_e": {"Ba": 1.21, "Pd": -0.72, "Ge": -0.36}, "charges_of_unlike_sites_e": {"Ba1": 1.27, "Ba2": 1.17, "Pd1": -0.83, "Pd2": -0.62}, "mean_basin_volumes_Å3": {"Ba": 27.7, "Pd": 23.6, "Ge": 24.1}}, "structure": {"cell": {"a": 11.535, "b": 4.494, "c": 8.939, "beta": 103.14}, "sites": [["Ba", "2a", 0, 0, 0], ["Ba", "4i", 0.3793, 0, 0.6117], ["Pd", "4i", 0.091, 0, 0.6471], ["Pd", "4i", 0.2637, 0, 0.9156], ["Ge", "4i", 0.317, 0, 0.2089]], "relaxed_in": "r²SCAN", "starting_structure": "a calculated one from the Alexandria database"}, "ground_state": {"method": "r²SCAN", "program": "our DFT code", "energy_above_hull_meV_per_atom": 95, "magnetic_order": "none"}, "run_times": {"this_property": ["Our DFT code, r²SCAN single point with Bader charges (9 atoms, 450 k-points): 12 s on 16 vCPUs (AMD EPYC)."]}}